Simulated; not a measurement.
{"molecule": "Fe(C4H6)(CO)2", "what": "How (butadiene)dicarbonyliron ionises, takes up an electron and breaks into ions, in the gas", "formula": "C6H6FeO2", "ligands": {"C4H6": "butadiene", "CO": "carbonyl"}, "about": "Each species is calculated as one molecule in vacuum, in its lowest form found. Molecules are chosen to fill series, and some have never been made.", "series": ["The ions of M(C4H6)(CO)2, in the gas", "The ions of Fe(CO)2L (L neutral), in the gas", "The ions of Fe(C4H6)(CO)ₙ, in the gas", "Ions by the loss of C4H6 from M(C4H6)(CO)2, in the gas", "Ions by the loss of L from Fe(CO)2L (L neutral), in the gas", "Ions by the loss of C4H6 from Fe(C4H6)(CO)ₙ, in the gas", "Ions by the loss of CO from M(C4H6)(CO)2, in the gas", "Ions by the loss of CO from Fe(CO)2L (L neutral), in the gas", "Ions by the loss of CO from Fe(C4H6)(CO)ₙ, in the gas"], "method": {"program": "PySCF 2.15.1, with density fitting. Our own code converges most of its orbitals, by direct minimisation, moves the atoms, and does some of its sums in a faster order.", "structures": "Relaxed in ωB97X-D3(BJ) and def2-TZVP (def2-SVP on C and H past 12 atoms), with core potentials beyond Kr, and with diffuse s and p functions for an anion. Differences of its forces gave the harmonic vibrations. Hirshfeld's charges and spins rest on spherical, spin-restricted Hartree–Fock atoms in their ground configurations, with fractional fillings.", "search": "A neutral's shapes, conformers and spins were searched with the learned potential OrbMol-v2, and then with DFT. Each ion was relaxed in its likely spins, first in def2-SVP, from the neutral's structure, from forms that the potential proposed and, with up to 8 atoms, from stretched and bent ones. It's the lowest form that any start reached, even if its bonds changed. Other isomers weren't searched for, and may lie lower.", "energies": "Differences of single points on those structures, with all electrons and scalar relativity (X2C), in x2c-TZVPPall with diffuse s, p and d functions (on H, x2c-TZVPall with a diffuse s). Each electronic state is the lowest found in ωB97X-D3(BJ), and the other methods start from it. Open shells are unrestricted, and so is a singlet where that was found to lower it. The main method is ωB97M-V, whose VV10 term is added after convergence, and B2GP-PLYP is a double hybrid. Each species has the spin that is lowest in ωB97M-V, unless all three other functionals put another lower. PBE0, and r²SCAN more so, tend to spread a hole or an extra electron too widely, which makes such ions too stable. An anion counts only if it holds its electron, in ωB97M-V and at its own structure, since the energy of one that doesn't depends on the basis.", "shared_terms": "Every method's value includes the same spin–orbit shift, from two-component X2C with Boettger's screening, in a split-valence basis, with 30% exact and 70% non-collinear Slater exchange, whose spin part is scaled where a transition metal's spin would otherwise change. In tests that scaling itself lowered a state by up to 0.14 eV (2% of an ionisation energy), and which states had it isn't recorded. The shift can also miss much of a degenerate level's lowering, which matters most in small radicals of heavy metals. Adiabatic values and thresholds are for 0 K, with the same unscaled zero-point energies. Vertical ones have none. An affinity is positive where the anion lies below the neutral.", "neutrals_whose_search_was_refined_in_PBE0-D3(BJ)_in_dft": ["Fe(C4H6)(CO)2", "Fe(CO)2", "1,3-C4H6", "CO"]}, "checks_against_measurements": ["On 24 measured vertical ionisation energies of transition metals' compounds (d⁰ and d¹⁰ halides and oxides, metallocenes and two carbonyls), ωB97M-V is off by a mean of 0.22 eV (2.3%), which passes the limit of 5% that was set beforehand, as do its trends. It had no case like this one, so this counts as unchecked.", "On 23 measured adiabatic ionisation energies of transition metals' compounds (small oxides, carbonyls, Cp compounds and three monofluorides), ωB97M-V is off by a mean of 0.22 eV (2.9%), which passes the limit of 5% that was set beforehand, as do its trends. It had no case like this one, so this counts as unchecked.", "On 36 measured adiabatic electron affinities of transition metals' compounds (mostly oxides and carbonyls, with only two halides), ωB97M-V is off by a mean of 0.20 eV (9.8%), which passes the limit of 12% that was set beforehand, as do its trends. It had no case like this one, so this counts as unchecked.", "On 14 measured vertical detachment energies (two thirds of them of metal halides' closed-shell anions), ωB97M-V is off by a mean of 0.13 eV (2.7%), but that is too few to judge. It gave no value for 1 more. Its mean signed error is -2.0%, and its largest is 0.22 eV. Its differences between related molecules are 17% off, and 5 of the 5 that are clearly not zero have the right sign. The other methods' mean errors are PBE0-D3(BJ) 11.1% on 14, r²SCAN-D4 15.0% on 14, B2GP-PLYP-D3(BJ) 5.4% on 14, CCSD(T) 1.2% on 14.", "On 16 measured thresholds of dissociative ionisation (of halomethanes, three hydrides and three carbonyls), ωB97M-V is off by a mean of 0.25 eV (2.1%), which passes the limit of 3% that was set beforehand, as do its trends. It had no case like this one, so this counts as unchecked.", "Vertical affinities and the other thresholds have no check of their own."], "check_of_the_search": "120 of these molecules, of up to 25 atoms, were drawn at random and calculated again from other starts, with twice the search. Of 63 main-group ones, 59 kept their ionisation energies and adiabatic affinity within 0.05 eV (about 0.5% of an ionisation energy), and in 1 a value changed by over 0.2 eV or only one search found the ion. Of 57 with a transition metal, 54 kept their ionisation energies and adiabatic affinity within 0.05 eV (about 0.5% of an ionisation energy), and in none a value changed by over 0.2 eV or only one search found the ion.", "check_in_a_second_code": "Psi4 1.11 repeated ωB97M-V's single points for 56 small molecules drawn at random, from its own first guess and with no search for the electronic state. Of 99 adiabatic ionisation energies and affinities, 88 agree within 0.02 eV (about 0.2% of an ionisation energy, or 1% of an affinity), and 9 differ by over 0.1 eV. In 8 of those Psi4's total energies are the higher, as they would be if it stopped in a higher state. The median difference is 0.3 meV. ", "doubts": ["Some of these results are doubtful; see the notes after them."], "ionisation": {"vertical_ionisation_energy": {"eV": {"ωB97M-V": 7.39, "PBE0-D3(BJ)": 7.52, "r²SCAN-D4": 7.84, "B2GP-PLYP-D3(BJ)": 7.73}, "agreement": "They agree on its sign, and span 0.45 eV (6% of ωB97M-V's).", "of_which_eV": {"spin–orbit": 0.0}}, "adiabatic_ionisation_energy": {"eV": {"ωB97M-V": 6.71, "PBE0-D3(BJ)": 6.82, "r²SCAN-D4": 6.97, "B2GP-PLYP-D3(BJ)": 6.39}, "agreement": "They agree on its sign, and span 0.58 eV (9% of ωB97M-V's).", "of_which_eV": {"zero-point": 0.07, "spin–orbit": 0.0}}, "the_ion's_relaxation_from_the_neutral's_structure_in_ωB97M-V_eV": -0.76, "the_orbital_that_is_emptied_in_ωB97M-V": {"percent_on": {"Fe 3d": 84, "C 2p": 9, "O 2p": 5}, "rms_radius_Å": 1.2, "without_that_electron_it_is_a": "quartet"}}, "attachment": {"vertical_electron_affinity": {"eV": {"ωB97M-V": 1.03, "PBE0-D3(BJ)": 1.14, "r²SCAN-D4": 1.44, "B2GP-PLYP-D3(BJ)": 0.74}, "agreement": "They agree on its sign, and span 0.70 eV (68% of ωB97M-V's).", "of_which_eV": {"spin–orbit": 0.0}}, "adiabatic_electron_affinity": {"eV": {"ωB97M-V": 1.46, "PBE0-D3(BJ)": 1.63, "r²SCAN-D4": 1.98, "B2GP-PLYP-D3(BJ)": 1.94}, "agreement": "They agree on its sign, and span 0.52 eV (36% of ωB97M-V's).", "of_which_eV": {"zero-point": 0.03, "spin–orbit": 0.0}}, "anion's_vertical_detachment_energy": {"eV": {"ωB97M-V": 1.9, "PBE0-D3(BJ)": 1.96, "r²SCAN-D4": 2.16, "B2GP-PLYP-D3(BJ)": 2.17}, "agreement": "They agree on its sign, and span 0.27 eV (14% of ωB97M-V's).", "of_which_eV": {"spin–orbit": 0.0}}, "the_ion's_relaxation_from_the_neutral's_structure_in_ωB97M-V_eV": -0.4, "the_extra_electron's_orbital_in_the_relaxed_anion_in_ωB97M-V": {"percent_on": {"Fe 3d": 48, "C 2p": 32, "O 2p": 16, "beyond the free atoms' filled and partly filled shells": 4}, "rms_radius_Å": 1.7, "without_that_electron_it_is_a": "triplet"}}, "breaking": {"a_threshold_is": "The least energy that an electron has to bring, for two parts at rest in their lowest forms. An ion can appear later than that, since no barrier or rate of breaking is calculated, and attachment happens only at the molecule's resonances, which aren't calculated either. A negative threshold means that the step gives out energy. To break a bond into neutrals or an ion pair, an electron usually has to excite the molecule first, which can take several eV more than the energy given. Only the breaks that are listed were calculated, and another, such as one within a ligand or the loss of H2 or HX, may need less.", "breaks": [{"parts": [{"species": "Fe(CO)2", "name": "dicarbonyliron", "spins": {"Fe(CO)2": "triplet", "Fe(CO)2⁺": "quartet", "Fe(CO)2⁻": "doublet"}, "in_ωB97M-V_eV": {"adiabatic ionisation energy": 6.28, "adiabatic electron affinity": 0.87}}, {"species": "1,3-C4H6", "name": "1,3-butadiene", "spins": {"1,3-C4H6": "singlet", "1,3-C4H6⁺": "doublet"}, "in_ωB97M-V_eV": {"adiabatic ionisation energy": 8.76}, "notes": ["No form of 1,3-C4H6⁻ was found that holds its electron and lies less than 1 eV above 1,3-C4H6, in ωB97X-D3(BJ) and without zero-point energy."]}], "thresholds": [{"bond dissociation energy at 0 K": "Fe(C4H6)(CO)2 → Fe(CO)2 + 1,3-C4H6", "eV": {"ωB97M-V": 1.94, "PBE0-D3(BJ)": 2.04, "r²SCAN-D4": 2.63, "B2GP-PLYP-D3(BJ)": 1.49}, "agreement": "They agree on its sign, and span 1.14 eV (59% of ωB97M-V's).", "of_which_eV": {"zero-point": -0.08, "spin–orbit": 0.0}}, {"dissociative ionisation": "e⁻ + Fe(C4H6)(CO)2 → Fe(CO)2⁺ + 1,3-C4H6 + 2 e⁻", "eV": {"ωB97M-V": 8.22, "PBE0-D3(BJ)": 8.45, "r²SCAN-D4": 9.27, "B2GP-PLYP-D3(BJ)": 8.32}, "agreement": "They agree on its sign, and span 1.05 eV (13% of ωB97M-V's).", "of_which_eV": {"zero-point": -0.08, "spin–orbit": 0.0}, "dissociation_energy_of_Fe(C4H6)(CO)2⁺_into_these_in_ωB97M-V_eV": 1.52}, {"dissociative ionisation": "e⁻ + Fe(C4H6)(CO)2 → Fe(CO)2 + 1,3-C4H6⁺ + 2 e⁻", "eV": {"ωB97M-V": 10.7, "PBE0-D3(BJ)": 10.73, "r²SCAN-D4": 11.25, "B2GP-PLYP-D3(BJ)": 10.3}, "agreement": "They agree on its sign, and span 0.95 eV (9% of ωB97M-V's).", "of_which_eV": {"zero-point": -0.1, "spin–orbit": 0.0}, "dissociation_energy_of_Fe(C4H6)(CO)2⁺_into_these_in_ωB97M-V_eV": 3.99}, {"dissociative attachment": "e⁻ + Fe(C4H6)(CO)2 → Fe(CO)2⁻ + 1,3-C4H6", "eV": {"ωB97M-V": 1.07, "PBE0-D3(BJ)": 1.02, "r²SCAN-D4": 1.41, "B2GP-PLYP-D3(BJ)": 1.34}, "agreement": "They agree on its sign, and span 0.39 eV (36% of ωB97M-V's).", "of_which_eV": {"zero-point": -0.1, "spin–orbit": 0.0}, "dissociation_energy_of_Fe(C4H6)(CO)2⁻_into_these_in_ωB97M-V_eV": 2.53}, {"ion pair": "e⁻ + Fe(C4H6)(CO)2 → Fe(CO)2⁻ + 1,3-C4H6⁺ + e⁻", "eV": {"ωB97M-V": 9.83, "PBE0-D3(BJ)": 9.7, "r²SCAN-D4": 10.03, "B2GP-PLYP-D3(BJ)": 10.15}, "agreement": "They agree on its sign, and span 0.45 eV (5% of ωB97M-V's).", "of_which_eV": {"zero-point": -0.12, "spin–orbit": 0.0}}]}, {"parts": [{"species": "Fe(C4H6)(CO)", "name": "(butadiene)(carbonyl)iron", "spins": {"Fe(C4H6)(CO)": "triplet", "Fe(C4H6)(CO)⁺": "quartet", "Fe(C4H6)(CO)⁻": "quartet"}, "in_ωB97M-V_eV": {"adiabatic ionisation energy": 6.39, "adiabatic electron affinity": 0.77}}, {"species": "CO", "name": "carbon monoxide", "spins": {"CO": "singlet", "CO⁺": "doublet"}, "in_ωB97M-V_eV": {"adiabatic ionisation energy": 14.21}, "notes": ["No form of CO⁻ was found that holds its electron and lies less than 1 eV above CO, in ωB97X-D3(BJ) and without zero-point energy."]}], "thresholds": [{"bond dissociation energy at 0 K": "Fe(C4H6)(CO)2 → Fe(C4H6)(CO) + CO", "eV": {"ωB97M-V": 1.07, "PBE0-D3(BJ)": 1.21, "r²SCAN-D4": 1.55, "B2GP-PLYP-D3(BJ)": 1.12}, "agreement": "They agree on its sign, and span 0.48 eV (45% of ωB97M-V's).", "of_which_eV": {"zero-point": -0.09, "spin–orbit": 0.0}}, {"dissociative ionisation": "e⁻ + Fe(C4H6)(CO)2 → Fe(C4H6)(CO)⁺ + CO + 2 e⁻", "eV": {"ωB97M-V": 7.46, "PBE0-D3(BJ)": 7.77, "r²SCAN-D4": 8.48, "B2GP-PLYP-D3(BJ)": 7.69}, "agreement": "They agree on its sign, and span 1.02 eV (14% of ωB97M-V's).", "of_which_eV": {"zero-point": -0.11, "spin–orbit": 0.0}, "dissociation_energy_of_Fe(C4H6)(CO)2⁺_into_these_in_ωB97M-V_eV": 0.75}, {"dissociative ionisation": "e⁻ + Fe(C4H6)(CO)2 → Fe(C4H6)(CO) + CO⁺ + 2 e⁻", "eV": {"ωB97M-V": 15.28, "PBE0-D3(BJ)": 15.19, "r²SCAN-D4": 15.38, "B2GP-PLYP-D3(BJ)": 15.15}, "agreement": "They agree on its sign, and span 0.23 eV (2% of ωB97M-V's).", "of_which_eV": {"zero-point": -0.09, "spin–orbit": 0.0}, "dissociation_energy_of_Fe(C4H6)(CO)2⁺_into_these_in_ωB97M-V_eV": 8.57}, {"dissociative attachment": "e⁻ + Fe(C4H6)(CO)2 → Fe(C4H6)(CO)⁻ + CO", "eV": {"ωB97M-V": 0.29, "PBE0-D3(BJ)": 0.33, "r²SCAN-D4": 0.58, "B2GP-PLYP-D3(BJ)": 0.99}, "agreement": "They agree on its sign, and span 0.70 eV (241% of ωB97M-V's).", "of_which_eV": {"zero-point": -0.18, "spin–orbit": 0.0}, "dissociation_energy_of_Fe(C4H6)(CO)2⁻_into_these_in_ωB97M-V_eV": 1.75}, {"ion pair": "e⁻ + Fe(C4H6)(CO)2 → Fe(C4H6)(CO)⁻ + CO⁺ + e⁻", "eV": {"ωB97M-V": 14.51, "PBE0-D3(BJ)": 14.3, "r²SCAN-D4": 14.42, "B2GP-PLYP-D3(BJ)": 15.02}, "agreement": "They agree on its sign, and span 0.72 eV (5% of ωB97M-V's).", "of_which_eV": {"zero-point": -0.17, "spin–orbit": 0.0}}]}], "notes": ["In ωB97M-V the lowest dissociative ionisation here is e⁻ + Fe(C4H6)(CO)2 → Fe(C4H6)(CO)⁺ + CO + 2 e⁻, at 7.46 eV. It's the lowest in the other methods too.", "In ωB97M-V the lowest dissociative attachment here is e⁻ + Fe(C4H6)(CO)2 → Fe(C4H6)(CO)⁻ + CO, at 0.29 eV. It's the lowest in the other methods too."]}, "structures": [{"species": "Fe(C4H6)(CO)2", "spin": "triplet", "⟨S²⟩_in_ωB97M-V": 2.11, "spins_relaxed": ["singlet", "triplet"], "electronic_energies_of_other_low_spins_over_this_one_eV": {"singlet": {"ωB97M-V": 0.12, "PBE0-D3(BJ)": 0.18, "r²SCAN-D4": -0.09, "B2GP-PLYP-D3(BJ)": -0.87}}, "in_ωB97X-D3(BJ)": {"parts": [{"part": "Fe", "count": 1, "Hirshfeld_charge_e": 0.07, "Hirshfeld_spin": 2.02}, {"part": "C4H6", "count": 1, "distances_Å": {"Fe–C": [2.069, 2.069, 2.129, 2.129]}, "Hirshfeld_charge_e": -0.09, "Hirshfeld_spin": -0.11}, {"part": "CO", "count": 1, "distances_Å": {"Fe–C": 1.836}, "Hirshfeld_charge_e": 0.0, "Hirshfeld_spin": 0.05}, {"part": "CO", "count": 1, "distances_Å": {"Fe–C": 1.896}, "Hirshfeld_charge_e": 0.01, "Hirshfeld_spin": 0.04}], "angles_degrees": {"C–Fe–C": [115], "C–Fe–C4H6": [114, 131]}, "zero_point_energy_eV": 2.835, "atoms_Å": "Fe 0.000 0.000 0.000; C -1.307 -0.186 1.670; C -1.152 -1.407 0.987; C 0.154 -1.939 0.706; C 1.318 -1.255 1.106; H -2.303 0.264 1.715; H -0.642 0.087 2.496; H -2.010 -1.871 0.491; H 0.223 -2.781 0.010; H 1.361 -0.729 2.064; H 2.283 -1.604 0.729; C 0.724 1.678 0.181; O 1.177 2.714 0.332; C -0.563 -0.457 -1.751; O -0.931 -0.813 -2.769"}}, {"species": "Fe(C4H6)(CO)2⁺", "spin": "doublet", "⟨S²⟩_in_ωB97M-V": 0.77, "spins_relaxed": ["doublet", "quartet"], "electronic_energies_of_other_low_spins_over_this_one_eV": {"quartet": {"ωB97M-V": 0.02, "PBE0-D3(BJ)": 0.17, "r²SCAN-D4": 0.6, "B2GP-PLYP-D3(BJ)": 0.42}}, "starts_relaxed": {"by the learned potential": 44, "by DFT": 6}, "in_ωB97X-D3(BJ)": {"parts": [{"part": "Fe", "count": 1, "Hirshfeld_charge_e": 0.18, "Hirshfeld_spin": 1.09}, {"part": "C4H6", "count": 1, "distances_Å": {"Fe–C": [2.092, 2.093, 2.251, 2.252]}, "Hirshfeld_charge_e": 0.53, "Hirshfeld_spin": -0.03}, {"part": "CO", "count": 2, "distances_Å": {"Fe–C": 1.852}, "Hirshfeld_charge_e": 0.15, "Hirshfeld_spin": -0.03}], "angles_degrees": {"C–Fe–C": [92], "C–Fe–C4H6": [134]}, "zero_point_energy_eV": 2.904, "atoms_Å": "Fe 0.000 0.000 0.000; C -0.266 -0.373 -2.204; C -1.425 -0.072 -1.530; C -1.823 -0.936 -0.426; C -2.078 -0.355 0.793; H 0.152 -1.389 -2.185; H 0.150 0.316 -2.944; H -1.907 0.906 -1.655; H -1.689 -2.022 -0.512; H -2.339 0.709 0.869; H -2.242 -0.967 1.685; C 0.510 -0.068 1.779; O 0.813 -0.118 2.866; C 1.629 0.733 -0.490; O 2.616 1.185 -0.800"}}, {"species": "Fe(C4H6)(CO)2⁻", "spin": "doublet", "⟨S²⟩_in_ωB97M-V": 0.84, "spins_relaxed": ["doublet", "quartet"], "starts_relaxed": {"by the learned potential": 26, "by DFT": 3}, "in_ωB97X-D3(BJ)": {"parts": [{"part": "Fe", "count": 1, "Hirshfeld_charge_e": -0.03, "Hirshfeld_spin": 1.25}, {"part": "C4H6", "count": 1, "distances_Å": {"Fe–C": [2.045, 2.045, 2.125, 2.125]}, "Hirshfeld_charge_e": -0.48, "Hirshfeld_spin": -0.04}, {"part": "CO", "count": 1, "distances_Å": {"Fe–C": 1.745}, "Hirshfeld_charge_e": -0.24, "Hirshfeld_spin": -0.1}, {"part": "CO", "count": 1, "distances_Å": {"Fe–C": 1.774}, "Hirshfeld_charge_e": -0.25, "Hirshfeld_spin": -0.11}], "angles_degrees": {"C–Fe–C": [97], "C–Fe–C4H6": [124, 139]}, "zero_point_energy_eV": 2.803, "atoms_Å": "Fe 0.000 0.000 0.000; C -1.282 -0.189 1.684; C -1.131 -1.409 0.958; C 0.173 -1.923 0.675; C 1.335 -1.221 1.114; H -2.285 0.247 1.747; H -0.648 0.017 2.555; H -1.988 -1.873 0.457; H 0.255 -2.757 -0.031; H 1.366 -0.775 2.115; H 2.309 -1.562 0.745; C 0.624 1.628 -0.078; O 1.031 2.719 -0.168; C -0.444 -0.151 -1.711; O -0.736 -0.236 -2.840"}}], "notes_on_the_results": {"doubts": ["The methods disagree on the spin of Fe(C4H6)(CO)2: the singlet is lower in r²SCAN-D4 and B2GP-PLYP-D3(BJ), by up to 0.87 eV. The relaxed Fe(C4H6)(CO)2 is taken as the triplet in every method.", "In the reference determinant of B2GP-PLYP-D3(BJ), Fe(C4H6)(CO)2 is a mixture of spins (⟨S²⟩ is 2.71, against 2.00 for a pure triplet), which makes B2GP-PLYP-D3(BJ) less sure.", "The quartet of Fe(C4H6)(CO)2⁺ lies too close to its doublet to be sure of its spin.", "In the reference determinant of B2GP-PLYP-D3(BJ), Fe(C4H6)(CO)2⁻ is a mixture of spins (⟨S²⟩ is 1.82, against 0.75 for a pure doublet), which makes B2GP-PLYP-D3(BJ) less sure.", "In the reference determinant of B2GP-PLYP-D3(BJ), Fe(CO)2 is a mixture of spins (⟨S²⟩ is 2.42, against 2.00 for a pure triplet), which makes B2GP-PLYP-D3(BJ) less sure.", "The methods disagree on the spin of Fe(CO)2⁻: the quartet is lower in r²SCAN-D4, by up to 0.31 eV. The relaxed Fe(CO)2⁻ is taken as the doublet in every method.", "In ωB97M-V, Fe(CO)2⁻ is a mixture of spins (⟨S²⟩ is 2.08, against 0.75 for a pure doublet), and no energy is corrected for that.", "In ωB97M-V, Fe(C4H6)(CO) is a mixture of spins (⟨S²⟩ is 2.20, against 2.00 for a pure triplet), and no energy is corrected for that.", "In the reference determinant of B2GP-PLYP-D3(BJ), Fe(C4H6)(CO)⁻ is a mixture of spins (⟨S²⟩ is 4.45, against 3.75 for a pure quartet), which makes B2GP-PLYP-D3(BJ) less sure.", "In the reference determinant of B2GP-PLYP-D3(BJ), Fe(C4H6)(CO)2⁺ at the neutral's structure is a mixture of spins (⟨S²⟩ is 4.18, against 3.75 for a pure quartet), which makes B2GP-PLYP-D3(BJ) less sure.", "In ωB97M-V, Fe(C4H6)(CO)2⁻ at the neutral's structure is a mixture of spins (⟨S²⟩ is 0.94, against 0.75 for a pure doublet), and no energy is corrected for that.", "In the reference determinant of B2GP-PLYP-D3(BJ), Fe(C4H6)(CO)2 at the anion's structure is a mixture of spins (⟨S²⟩ is 2.61, against 2.00 for a pure triplet), which makes B2GP-PLYP-D3(BJ) less sure."]}, "run_times": ["ωB97X-D3(BJ) relaxations of a neutral species, with its vibrations, and its single points in four functionals and with spin–orbit coupling, and its ions at that structure, its Hartree–Fock orbitals and its dipole in small fields, in PySCF, 2 runs (13 to 15 atoms): 1,280 to 2,833 s each on 8 vCPUs (AMD EPYC).", "search over the ions' shapes, conformers and spins, with the learned potential OrbMol-v2, 4 runs (5 to 15 atoms): 21 to 101 s each on 4 vCPUs (AMD EPYC, Intel Xeon).", "ωB97X-D3(BJ) relaxations of a cation, with its vibrations, and its single points in four functionals and with spin–orbit coupling, in PySCF, 2 runs (13 to 15 atoms): 1,198 to 2,457 s each on 8 vCPUs (AMD EPYC).", "ωB97X-D3(BJ) relaxations of an anion, with its vibrations, and its single points in four functionals and with spin–orbit coupling, in PySCF, 2 runs (13 to 15 atoms): 1,972 to 2,221 s each on 8 vCPUs (AMD EPYC).", "ωB97X-D3(BJ) relaxations of a neutral species, with its vibrations, and its single points in four functionals and with spin–orbit coupling, and its ions at that structure, its Hartree–Fock orbitals and its dipole in small fields, in PySCF, 3 runs (2 to 10 atoms): 21 to 903 s each on 4 vCPUs (AMD EPYC).", "ωB97X-D3(BJ) relaxations of a cation, with its vibrations, and its single points in four functionals and with spin–orbit coupling, in PySCF, 3 runs (2 to 10 atoms): 26 to 600 s each on 4 vCPUs (AMD EPYC).", "ωB97X-D3(BJ) relaxations of an anion, with its vibrations, and its single points in four functionals and with spin–orbit coupling, in PySCF (5 atoms): 988 s on 4 vCPUs (AMD EPYC).", "ωB97X-D3(BJ) relaxations of an anion, in PySCF, 2 runs (2 to 10 atoms): 14 to 63 s each on 4 vCPUs (AMD EPYC).", "search over shapes, conformers and spins, with the learned potential OrbMol-v2 (13 atoms): 58 s on 4 vCPUs (AMD EPYC)."]}